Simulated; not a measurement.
{"title": "an adsorbed WF₄ taking F from the terrace, and leaving as WF₅, on W(110) with 4 F on the cell's terrace", "sort": "a metal adatom's uptake of a ligand, and its desorption", "process": "chemical etching, by neutral molecules or atoms in a vacuum, with no ions, light or solvent", "equation": "*WF₄ + *F → WF₅(g)", "notation": "A star marks an atom or group that is bound to the metal, and (g) one molecule in the gas. The adatom is written with every ligand that touches it, whether or not that also touches the terrace.", "surface": "W(110), with one W adatom as *WF₄, and 4 further F on the terrace in each cell (3.5 per nm²). A learned potential relaxed 240 arrangements, and DFT 3 of the lowest that have just those ligands on the adatom, a further F near it and a whole terrace. The lowest that kept those ligands and the terrace in DFT is used, and another form may be lower.", "series": [{"series": "A metal's adatom takes a ligand from the terrace and desorbs (the element that it takes: F; the atoms of that element that it already has: 4; its other ligands, which are O atoms: 0; the atoms of that element on the cell's terrace: 4)", "what_changes": "the metal and its face", "here": "W on W(110)"}, {"series": "A metal's adatom takes a ligand from the terrace and desorbs (the metal and its face: W on W(110); the atoms of that element that it already has: 4; its other ligands, which are O atoms: 0; the atoms of that element on the cell's terrace: 4)", "what_changes": "the element that it takes", "here": "F"}, {"series": "A metal's adatom takes a ligand from the terrace and desorbs (the metal and its face: W on W(110); the element that it takes: F; its other ligands, which are O atoms: 0; the atoms of that element on the cell's terrace: 4)", "what_changes": "the atoms of that element that it already has", "here": 4}, {"series": "A metal's adatom takes a ligand from the terrace and desorbs (the metal and its face: W on W(110); the element that it takes: F; the atoms of that element that it already has: 4; its other ligands, which are O atoms: 0)", "what_changes": "the atoms of that element on the cell's terrace", "here": 4}], "method": {"slab": "The slab was cut from the bulk crystal, with 4 atomic layers. The lowest 2 are held at the bulk's places. For this record DFT relaxed all but the 32 held atoms of the slab's 73 (W₆₅F₈), in a periodic cell of 10.95 by 10.95 Å at 109° (1.13 nm²) that is 22.5 Å high.", "dft": "Plane-wave PAW DFT, with a cutoff of 570 eV (around which the plane waves fade out), a 3×3 mesh of k-points centred on Γ, Gaussian smearing of 0.2 eV and a dipole correction. Each gas is one molecule in a box, at the same cutoff. Structures were converged on r²SCAN+rVV10's own forces, to 0.03 eV/Å unless a doubt says otherwise, by our optimiser, in which a learned potential only chooses the next point. Each energy is then a single point with a search for lower electronic states, magnetic ones included. The values in rev-vdW-DF2 and RPBE are such single points on r²SCAN+rVV10's structures, and not those methods' own minima or saddles. RPBE has no dispersion term, so can put a state that dispersion binds, as it does a large adsorbed molecule, far too high.", "search": "Paths were searched with the potential PET-MAD (PET-MAD-S 1.6, learned from r²SCAN without spin), with D3(BJ) added. From 2 choices of reacting atoms it relaxed 379 poses with the bonds half made, tried to climb from 7 of them to saddles, and drove the bonds from 40 other starts, and found 47 paths, repeats included. The choices were of these sorts: with F pulled along the terrace; with F pulled off the terrace. 5 of the lowest paths were then tried in DFT. The record gives the lowest, preferring those without side reactions. Each saddle has a negative curvature in DFT, and was followed down on both sides. A lower path, or another reaction altogether, may exist. Beside those counts, a second search from 46 new starts, with another learned potential, offered DFT two further paths. The path that is given came from it. A further search with the first potential set a terrace's F down all around the group, and pulled it in from 8 places where it came to rest. That gave no path, or none that looked clearly better, for DFT to follow. The path leaves out a move of over 1 Å on the terrace. So a learned potential tried 363 hops, turns and uptakes, in search of a whole route, with any minima that the terrace's symmetry or an exchange of like atoms relates taken as one. DFT sized 2 routes, by a few steps of relaxation at new minima, and across the proposed modes of new saddles.", "zero_point_terms": "They are harmonic, from the vibrations of 10 atoms at and around the reacting bonds, with all the others held.", "warnings": "The optimiser's points go through the program's interface for dynamics, which can warn of a trajectory's energy whenever the search jumps to an unrelated structure. A real change of electronic state at a given structure shows against its single point, and is then listed as a doubt."}, "known_errors": ["This sort of step hasn't been checked against measurements. In a related check of 14 measured bonds of H, O, Cl and I atoms to metals, r²SCAN+rVV10 overbound by a mean 12% (28% in the four with a halogen), where RPBE erred by 5%.", "In 25 such steps whose site and path were searched again, from other seeds and harder, the barrier moved by a mean 0.09 eV (16%). It fell by 0.1 to 0.2 eV in four, and rose by 0.1 to 0.5 eV in six. ", "Energies are electronic ones, extrapolated to no smearing, with no zero-point, thermal or entropy terms and no spin–orbit coupling. They hold for this slab and coverage, and the slab's size wasn't varied for this case.", "The adatom stands for one that a step edge, an ion or earlier etching has supplied, and the cost of making it isn't included. Real metals often etch through a thicker reacted layer, or as dimers and trimers, which weren't calculated."], "doubts": ["The leaving molecule has an open shell, for which semilocal DFT without spin–orbit coupling is less sure. That bears only on the energies to the gas."], "reacting_bonds": {"mechanism_searched": "The adatom binds one more F, which may also stay bound to the terrace. The path ends at the adsorbed WF₅, if that has a minimum, and the desorption is then given only as an energy.", "bonds_to_form": ["W65–F70"], "bonds_free_to_break_or_stay": ["W51–F70", "W63–F70", "W62–F70"]}, "outcome": "Two saddles were found on the path. The step's largest rise is from the surface before the step to the products apart. The barrier counts from before a move of 1.1 Å to the path's start, whose own saddle wasn't located. At the path's end the new ligand is clear of the terrace.", "values": [{"quantity": "barrier", "definition": "The energy of saddle 2 less that of the surface before the step. It's the path's largest rise from a minimum to a later saddle. The path itself starts 0.08 eV above the latter, and no saddle between those two was converged. Each method takes its own largest such value, among the sound states that it calculated, so in RPBE it's from intermediate 1 to saddle 2.", "eV": {"r²SCAN+rVV10": 0.92, "rev-vdW-DF2": 0.82, "RPBE": 0.93}, "agreement": "The slab's 2 methods with dispersion span 0.10 eV, or 11% of r²SCAN+rVV10's value.", "zero_point_term_to_add_eV": {"r²SCAN+rVV10": 0.02}}, {"quantity": "reverse barrier", "definition": "The energy of saddle 2 less that of the path's end. It's the largest such rise on the way back from the path's end, from a minimum that has the new bond, and before any clearly lower one that lacks it.", "eV": {"r²SCAN+rVV10": 0.14, "rev-vdW-DF2": 0.13, "RPBE": 0.21}, "agreement": "The slab's 2 methods with dispersion span 0.01 eV, or 7% of r²SCAN+rVV10's value.", "zero_point_term_to_add_eV": {"r²SCAN+rVV10": -0.02}}, {"quantity": "largest rise", "definition": "Each method's own largest rise from one state to a later one, between the reactants and the products, among the states that it calculated. In r²SCAN+rVV10 it's from the surface before the step to the products apart.", "eV": {"r²SCAN+rVV10": 5.12, "rev-vdW-DF2": 4.54, "RPBE": 3.05}, "agreement": "The slab's 2 methods with dispersion span 0.58 eV, or 11% of r²SCAN+rVV10's value.", "zero_point_term_to_add_eV": {"r²SCAN+rVV10": -0.03}}, {"quantity": "reaction energy", "definition": "The energy of the products apart less that of the surface before the step. It's negative where the step releases energy. The surface after is the lowest of 3 relaxed forms.", "eV": {"r²SCAN+rVV10": 5.12, "rev-vdW-DF2": 4.54, "RPBE": 3.0}, "agreement": "The slab's 2 methods with dispersion agree on the sign, and span 0.58 eV, or 11% of r²SCAN+rVV10's value. RPBE, without dispersion, has the same sign as r²SCAN+rVV10.", "zero_point_term_to_add_eV": {"r²SCAN+rVV10": -0.03}}, {"quantity": "reaction energy before anything leaves", "definition": "The energy of the path's end less that of the surface before the step. The path's end may not be the adsorbed product's lowest form.", "eV": {"r²SCAN+rVV10": 0.77, "rev-vdW-DF2": 0.69, "RPBE": 0.67}, "agreement": "The slab's 2 methods with dispersion agree on the sign, and span 0.08 eV, or 10% of r²SCAN+rVV10's value. RPBE, without dispersion, has the same sign as r²SCAN+rVV10.", "zero_point_term_to_add_eV": {"r²SCAN+rVV10": 0.04}}, {"quantity": "desorption energy of what leaves", "definition": "The energy of the products apart less that of the path's end. It includes the surface's relaxation afterwards, and no barrier to it was searched for. The path's end may not be the adsorbed product's lowest form.", "eV": {"r²SCAN+rVV10": 4.34, "rev-vdW-DF2": 3.86, "RPBE": 2.33}, "agreement": "The slab's 2 methods with dispersion agree on the sign, and span 0.48 eV, or 11% of r²SCAN+rVV10's value. RPBE, without dispersion, has the same sign as r²SCAN+rVV10.", "zero_point_term_to_add_eV": {"r²SCAN+rVV10": -0.07}}, {"quantity": "reaction energy to the lowest adsorbed product found", "definition": "The energy of the lowest adsorbed product found, less that of the surface before the step. It came from a later check, which compared the minima that DFT had already met with any new ones that a learned potential proposed and DFT relaxed. No path to it is given. In it the adatom is on 4 terrace atoms, and has F at 1.91 Å (clear of the terrace), F at 1.98 Å (on 1 terrace atom), F at 1.98 Å (on 1 terrace atom), F at 2.00 Å (on 1 terrace atom) and F at 2.00 Å (on 1 terrace atom).", "eV": {"r²SCAN+rVV10": 0.6, "rev-vdW-DF2": 0.63, "RPBE": 0.62}, "agreement": "The slab's 2 methods with dispersion agree on the sign, and span 0.03 eV, or 5% of r²SCAN+rVV10's value. RPBE, without dispersion, has the same sign as r²SCAN+rVV10."}, {"quantity": "desorption energy from the lowest adsorbed product found", "definition": "The energy of the products apart less that of this adsorbed product. No barrier to it was searched for.", "eV": {"r²SCAN+rVV10": 4.51, "rev-vdW-DF2": 3.91, "RPBE": 2.38}, "agreement": "The slab's 2 methods with dispersion agree on the sign, and span 0.60 eV, or 13% of r²SCAN+rVV10's value. RPBE, without dispersion, has the same sign as r²SCAN+rVV10."}], "rate_constants": {"about": "log₁₀ of rates in s⁻¹ over one saddle at one site, by harmonic transition-state theory. Each takes its method's energies, and r²SCAN+rVV10's quantum vibrations of the atoms that the zero-point terms cover, with those under 50 cm⁻¹ raised to that. The spread is that of the methods with dispersion. It isn't the whole error, since tunnelling, other paths, anharmonic motion and the other atoms' entropy are left out. None is given where a barrier is too low for the theory, or from a molecule that the method binds by under 3kT. They haven't been checked against measurements, and aren't rates of growth or etching.", "tables": [{"of": "From the surface before the step over saddle 2. The products lie above this saddle, so the whole step can be far slower. In RPBE another of the path's rises is larger, so there the step can be slower than this.", "rates": [{"celsius": 25, "log10_per_second": {"r²SCAN+rVV10": -3.9, "rev-vdW-DF2": -2.2, "RPBE": -3.1}, "spread_in_decades": 1.7}, {"celsius": 250, "log10_per_second": {"r²SCAN+rVV10": 2.8, "rev-vdW-DF2": 3.8, "RPBE": 3.2}, "spread_in_decades": 1.0}, {"celsius": 600, "log10_per_second": {"r²SCAN+rVV10": 6.4, "rev-vdW-DF2": 6.9, "RPBE": 6.6}, "spread_in_decades": 0.5}]}, {"of": "Backwards from the path's end over saddle 2.", "rates": [{"celsius": 25, "log10_per_second": {"r²SCAN+rVV10": 10.3, "rev-vdW-DF2": 10.5, "RPBE": 9.2}, "spread_in_decades": 0.2}, {"celsius": 250, "log10_per_second": {"r²SCAN+rVV10": 11.3, "rev-vdW-DF2": 11.4, "RPBE": 10.7}, "spread_in_decades": 0.1}, {"celsius": 600, "log10_per_second": {"r²SCAN+rVV10": 11.8, "rev-vdW-DF2": 11.9, "RPBE": 11.5}, "spread_in_decades": 0.1}]}]}, "notes": ["In the surface after the step the other adsorbed F atoms are in the lowest arrangement that was relaxed for this record, so the energies to the gas include their rearranging."], "states": {"about": "All of these are r²SCAN+rVV10's, unless a key names another method. An atom's number is its place in the cell, and a bonded neighbour is any atom within about 1.3 times the sum of the covalent radii, which at a saddle can be a mere contact. Energies count from the surface before the step, with any arriving gas far away. An imaginary wavenumber is from DFT's curvature along a direction that the optimiser's model gave, so its size is a lower limit. Atoms' moments are Hirshfeld's. Where a molecule has no bound empty level, its LUMO is a state of its box. A d band's centre is taken from 10 eV below the Fermi level to 5 eV above. The dipole is the whole cell's, and is positive where its positive end is on top.", "in_order": [{"state": "the surface before the step", "is": "a minimum", "energy_eV": 0.0, "lengths_Å": {"W65–F70": 5.21, "W51–F70": 3.0, "W63–F70": 2.13, "W62–F70": 2.1}, "bonded_neighbours_Å": {"W51": "10 W at 2.61 to 3.16", "W62": "F70 2.10, F73 2.48, 10 W at 2.67 to 3.22", "W63": "F70 2.13, 10 W at 2.61 to 3.19", "W65": "F66 1.86, F68 1.97, F69 1.98, F67 2.00, W52 2.53, W53 2.86, W56 2.96, W49 3.05", "F70": "W62 2.10, W63 2.13"}, "bader_charges_e": {"W51": 0.02, "W62": 0.33, "W63": 0.28, "W65": 1.65, "F70": -0.72}, "work_function_eV": 5.06, "d_band_centres_from_the_fermi_level_eV": {"W51": -0.27, "W62": -0.32, "W63": -0.25, "W65": -0.49}, "dipole_e_Å": 0.03}, {"state": "the path's start", "is": "a minimum", "energy_eV": 0.08, "lengths_Å": {"W65–F70": 4.12, "W51–F70": 2.16, "W63–F70": 2.11, "W62–F70": 2.87}, "other_bonds_since_the_reactants": "W62–F73 parted"}, {"state": "saddle 1", "is": "a saddle", "energy_eV": 0.31, "lengths_Å": {"W65–F70": 3.71, "W51–F70": 1.94, "W63–F70": 2.77, "W62–F70": 3.39}, "angles_deg": {"W51–F70–W65": 89, "W63–F70–W65": 98, "W62–F70–W65": 146}, "imaginary_wavenumber_per_cm": 131, "bonded_neighbours_Å": {"W51": "F70 1.94, 10 W at 2.67 to 3.22", "W62": "10 W at 2.61 to 3.14", "W63": "10 W at 2.64 to 3.17", "W65": "F66 1.85, F69 1.97, F68 1.97, F67 1.99, W52 2.53, W53 2.87, W56 3.01, W49 3.04", "F70": "W51 1.94"}, "bader_charges_e": {"W51": 0.46, "W62": -0.02, "W63": 0.07, "W65": 1.68, "F70": -0.69}, "work_function_eV": 5.15, "dipole_e_Å": -0.04, "other_bonds_since_the_reactants": "W62–F73 parted"}, {"state": "intermediate 1", "is": "a minimum", "energy_eV": 0.15, "lengths_Å": {"W65–F70": 3.64, "W51–F70": 1.88, "W63–F70": 3.57, "W62–F70": 3.82}, "bonded_neighbours_Å": {"W51": "F70 1.88, 10 W at 2.71 to 3.28", "W62": "10 W at 2.61 to 3.16", "W63": "10 W at 2.65 to 3.15", "W65": "F66 1.85, F69 1.97, F68 1.98, F67 1.99, W52 2.52, W53 2.89, W56 3.02, W49 3.05", "F70": "W51 1.88"}, "bader_charges_e": {"W51": 0.53, "W62": -0.04, "W63": 0.01, "W65": 1.68, "F70": -0.66}, "work_function_eV": 5.19, "dipole_e_Å": -0.06, "other_bonds_since_the_reactants": "W62–F73 parted"}, {"state": "saddle 2", "is": "a saddle", "energy_eV": 0.92, "lengths_Å": {"W65–F70": 1.99, "W51–F70": 2.67, "W63–F70": 3.86, "W62–F70": 4.81}, "angles_deg": {"W51–F70–W65": 108, "W63–F70–W65": 99, "W62–F70–W65": 132}, "imaginary_wavenumber_per_cm": 114, "bonded_neighbours_Å": {"W51": "10 W at 2.67 to 3.21", "W62": "10 W at 2.61 to 3.18", "W63": "10 W at 2.64 to 3.16", "W65": "F66 1.86, F70 1.99, F69 2.03, F67 2.06, F68 2.15, W52 2.46, W56 3.07, W53 3.15, W49 3.28", "F70": "W65 1.99"}, "bader_charges_e": {"W51": 0.13, "W62": -0.04, "W63": 0.0, "W65": 1.9, "F70": -0.7}, "work_function_eV": 5.37, "dipole_e_Å": -0.18, "other_bonds_since_the_reactants": "W62–F73 parted"}, {"state": "the path's end", "is": "a minimum", "energy_eV": 0.77, "lengths_Å": {"W65–F70": 1.87, "W51–F70": 3.63, "W63–F70": 4.57, "W62–F70": 5.63}, "bonded_neighbours_Å": {"W51": "10 W at 2.66 to 3.16", "W62": "10 W at 2.61 to 3.17", "W63": "10 W at 2.66 to 3.16", "W65": "F66 1.87, F70 1.87, F67 2.04, F68 2.14, F69 2.15, W52 2.50, W53 3.17, W56 3.17, W49 3.23", "F70": "W65 1.87"}, "bader_charges_e": {"W51": 0.01, "W62": -0.03, "W63": 0.0, "W65": 1.94, "F70": -0.63}, "work_function_eV": 5.47, "dipole_e_Å": -0.24, "other_bonds_since_the_reactants": "W62–F73 parted"}, {"state": "the surface after the step", "is": "a minimum", "bonded_neighbours_Å": {"W51": "10 W at 2.66 to 3.14", "W62": "10 W at 2.61 to 3.21", "W63": "10 W at 2.67 to 3.18"}, "bader_charges_e": {"W51": -0.04, "W62": -0.05, "W63": -0.03}, "work_function_eV": 5.04, "dipole_e_Å": 0.03}, {"state": "the leaving gas", "is": "a molecule of WF₅", "lengths_Å": {"W65–F70": 1.89}, "bonded_neighbours_Å": {"W65": "F69 1.81, F67 1.83, F66 1.83, F70 1.89, F68 1.89", "F70": "W65 1.89"}, "bader_charges_e": {"W65": 3.03, "F70": -0.64}, "moments_muB": {"molecule": 1.0, "W65": 0.77}, "homo_lumo_gap_eV": {"r²SCAN+rVV10": 0.88}}]}, "structures": {"about": "Positions in Å of the reacting groups and the atoms that hold them, with the vacuum along +z. The minima and saddles are r²SCAN+rVV10's. The slab is periodic in its plane, so two bonded atoms may be printed a cell apart.", "the path's start": "W49 3.63 5.18 12.74; W51 5.50 -0.02 12.68; W52 4.54 2.60 12.58; W53 6.40 5.20 12.63; W56 7.27 2.62 12.73; W62 3.71 -2.60 12.59; W63 2.70 0.04 12.65; W65 5.31 3.60 14.76; F66 4.49 2.34 15.85; F67 6.43 5.25 14.75; F68 3.87 4.93 14.99; F69 7.06 2.72 14.98; F70 4.04 -0.28 14.25", "saddle 1": "W49 3.63 5.19 12.74; W51 5.48 -0.01 12.77; W52 4.53 2.60 12.58; W53 6.39 5.21 12.63; W56 7.27 2.63 12.73; W62 3.68 -2.58 12.57; W63 2.70 0.01 12.62; W65 5.29 3.63 14.76; F66 4.43 2.42 15.86; F67 6.43 5.26 14.75; F68 3.86 4.97 14.98; F69 7.03 2.73 14.98; F70 4.70 -0.02 14.54", "saddle 2": "W49 3.61 5.19 12.79; W51 5.50 0.03 12.72; W52 4.52 2.57 12.55; W53 6.36 5.16 12.67; W56 7.32 2.59 12.68; W62 3.70 -2.53 12.61; W63 2.71 0.00 12.59; W65 5.20 3.18 14.83; F66 3.75 2.80 15.92; F67 6.31 4.91 14.76; F68 3.93 4.91 14.81; F69 7.18 2.71 14.78; F70 5.37 1.22 15.11", "the path's end": "W49 3.62 5.20 12.76; W51 5.49 0.00 12.64; W52 4.52 2.55 12.63; W53 6.37 5.18 12.66; W56 7.29 2.60 12.73; W62 3.70 -2.53 12.60; W63 2.72 0.01 12.60; W65 5.12 3.35 14.93; F66 3.50 3.08 15.82; F67 6.29 5.01 14.77; F68 3.94 5.12 14.78; F69 7.20 2.84 14.76; F70 5.45 1.74 15.83"}, "run_times": ["search for an adatom's site with the learned potential PET-MAD and D3(BJ), 2 runs (73 atoms): 674 to 697 s each on 16 vCPUs (AMD EPYC).", "r²SCAN+rVV10 relaxation, with the learned potential PET-MAD choosing the steps, 12 runs (67 to 73 atoms): 156 to 837 s each on 16 vCPUs (AMD EPYC, AMD EPYC 9755, Intel Xeon).", "r²SCAN+rVV10 single point, with a search for lower electronic states, 17 runs (67 to 73 atoms): 493 to 1,287 s each on 16 vCPUs (AMD EPYC, AMD EPYC 9755, Intel Xeon).", "r²SCAN+rVV10 relaxations of a molecule in the DFT code, from several shapes and spins (6 atoms): 438 s on 8 vCPUs (AMD EPYC).", "starts for a second search with the learned potential PET-MAD and D3(BJ), 2 runs (73 atoms): 198 to 429 s each on 8 vCPUs (AMD EPYC, Intel Xeon).", "searches for saddles and their ends with a learned potential, and not DFT, 9 runs (73 atoms): 23 to 218 s each on one shared H100.", "single points on a second search's paths with the learned potential PET-MAD and D3(BJ), 2 runs (73 atoms): 83 to 97 s each on 4 vCPUs (Intel Xeon).", "search for the step's paths with the learned potential PET-MAD and D3(BJ), 2 runs (73 atoms): 718 to 1,258 s each on 16 vCPUs (AMD EPYC).", "r²SCAN+rVV10 search for saddles and their ends in the DFT code, with the learned potential PET-MAD choosing the steps (73 atoms): 5,859 s on 16 vCPUs (AMD EPYC).", "relaxations with the learned potential PET-MAD and D3(BJ) (67 atoms): 308 s on 8 vCPUs (AMD EPYC).", "r²SCAN+rVV10 relaxation of a molecule in the DFT code, with the learned potential PET-MAD choosing the steps, 2 runs (6 atoms): 256 to 290 s each on 8 vCPUs (AMD EPYC, Intel Xeon).", "r²SCAN+rVV10 single point of a molecule in the DFT code, with a search for lower electronic states, 2 runs (6 atoms): 42 to 43 s each on 8 vCPUs (AMD EPYC, Intel Xeon).", "rev-vdW-DF2 single point of a molecule in the DFT code, with a search for lower electronic states (6 atoms): 57 s on 8 vCPUs (AMD EPYC).", "RPBE single point of a molecule in the DFT code, with a search for lower electronic states (6 atoms): 32 s on 8 vCPUs (AMD EPYC).", "rev-vdW-DF2 single point, with a search for lower electronic states, 3 runs (73 atoms): 470 to 739 s each on 16 vCPUs (AMD EPYC 9755, Intel Xeon, Intel Xeon 6975P-C).", "RPBE single point, with a search for lower electronic states, 3 runs (73 atoms): 263 to 645 s each on 16 vCPUs (AMD EPYC, AMD EPYC 9755).", "rev-vdW-DF2 single points on 4 structures in the DFT code, with a search for lower electronic states (73 atoms): 1,331 s on 16 vCPUs (AMD EPYC).", "RPBE single points on 4 structures in the DFT code, with a search for lower electronic states (73 atoms): 1,278 s on 16 vCPUs (AMD EPYC).", "r²SCAN+rVV10 force constants by finite differences in the DFT code, 6 runs (67 to 73 atoms): 698 to 3,755 s each on 16 vCPUs (AMD EPYC, AMD EPYC 9755).", "r²SCAN+rVV10 force constants by finite differences in the DFT code (6 atoms): 422 s on 8 vCPUs (AMD EPYC).", "search for paths from an adatom's other sides with the learned potential PET-MAD and D3(BJ) (73 atoms): 1,411 s on 16 vCPUs (AMD EPYC).", "relaxations with a learned potential, and not DFT (73 atoms): 2 s on one shared H100.", "r²SCAN+rVV10 rough relaxation of a proposed saddle across its mode in the DFT code, with the learned potential PET-MAD choosing the steps, 2 runs (73 atoms): 164 to 400 s each on 16 vCPUs (AMD EPYC 9755).", "r²SCAN+rVV10 rough relaxation of a proposed minimum in the DFT code, with the learned potential PET-MAD choosing the steps (73 atoms): 269 s on 16 vCPUs (AMD EPYC 9755)."]}